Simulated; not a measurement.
{"formula": "Hf2N2S", "space_group": "Immm", "property": "point defect", "of": {"defect": "S on N's site"}, "method": {"name": "r²SCAN supercell at one k-point, searched from several starting structures in PBEsol, corrected for its size, and set against HSE06's band edges", "program": "VASP 6.6.1, with our DFT code for the band edges and the permittivity, and pydefect 0.10.1 for the correction"}, "notes": ["Charges from +1 to −3 were calculated, in a supercell of 60 atoms whose images lie 10.7 Å apart. There, at one mean-value k-point, away from Γ, VASP relaxed 21 defect structures with PBEsol, and then, with r²SCAN, the best at each charge that the defect held. A relaxation stops, often at its first step in the second functional, once it is predicted to gain under 4 meV more in the first or 8 meV in the second, and that gain is counted. One that runs out of steps may have up to 50 meV left. The size correction (after Kumagai and Oba) uses a static permittivity of 11 to 45 by axis.", "The remaining notes are on the crystal's structure and ground state.", "A real form can lie above another if it is made at high pressure or temperature. DFT can also misrank two forms, as r²SCAN puts rutile above anatase, and hcp Co above bcc.", "The gap in r²SCAN is typically 20 to 30% too narrow, by our tests."], "caution": "Some of these results are doubtful; see the notes after them.", "values": {"host_band_gap_eV": 3.2, "stable_charges": [1, 0, -1, -2, -3], "transition_levels": [{"charges": "+1/0", "above_valence_band_eV": 2.71, "below_conduction_band_eV": 0.49}, {"charges": "0/-1", "above_valence_band_eV": 2.76, "below_conduction_band_eV": 0.45}, {"charges": "-1/-2", "above_valence_band_eV": 2.85, "below_conduction_band_eV": 0.35}, {"charges": "-2/-3", "above_valence_band_eV": 3.07, "below_conduction_band_eV": 0.13}], "formation_energy_with_fermi_level_at_valence_band_top_eV": {"+1": -0.67, "0": 2.04, "-1": 4.8, "-2": 7.65, "-3": 10.72}, "formation_energy_with_fermi_level_in_mid_gap_eV": 0.93, "growth_for_these_energies": {"favours_the_defect": "most", "chemical_potentials_from_elements_at_0_K_eV": {"S": -2.07, "N": -2.54}, "in_equilibrium_with": ["solid Hf₅S₈ (structure by analogy)", "solid HfS from the Materials Project"]}, "opposite_growth": {"chemical_potentials_from_elements_at_0_K_eV": {"S": -1.71, "N": -1.03}, "in_equilibrium_with": ["N₂ gas at 1000 K and 1 bar", "solid Hf₃N₄ from the Materials Project"], "adds_to_formation_energy_eV": 1.14}, "unpaired_electrons": {"+1": 0, "0": 1, "-1": 2, "-2": 1, "-3": 0}, "capture_of_a_carrier": {"charge_before": 0, "captures": "hole", "zero_phonon_line_eV": 2.71, "relaxation_energy_eV": 0.63, "mean_phonon_energy_meV": 42, "huang_rhys_factor": 15.0, "classical_barrier_to_nonradiative_capture_eV": 1.7, "emission_peak_if_radiative_eV": 2.08, "emission_width_at_300_K_eV": 0.47}}, "structure": {"cell": {"a": 3.504, "b": 4.13, "c": 11.454}, "sites": [["Hf", "4i", 0, 0, 0.174], ["N", "4j", 0.5, 0, 0.2786], ["S", "2b", 0, 0.5, 0.5]], "relaxed_in": "r²SCAN", "starting_structure": "a calculated one from the Materials Project"}, "ground_state": {"method": "r²SCAN", "program": "our DFT code", "energy_above_hull_meV_per_atom": 44, "magnetic_order": "none"}, "notes_on_the_results": {"notes": ["Aligned by the mean electrostatic potential, HSE06's valence-band top lies 0.43 eV below r²SCAN's, and its conduction-band bottom 0.27 eV above r²SCAN's, whose gap is 2.51 eV with the supercell's settings. These values leave out spin–orbit coupling, which hardly changes the ground state's gap. Unless it is said below, a deep level stays put while those edges move, so its depth changes by that edge's shift.", "At a charge of +1, it has 4 Hf at 2.40 to 2.58 Å, where N had 4 Hf at 2.13 Å, and lies 0.7 Å off the site. At a charge of 0, with one unpaired electron and 78% of the atoms' spin on two Hf, it has 4 Hf at 2.39 to 2.62 Å, where N had 4 Hf at 2.13 Å, and lies 0.8 Å off the site. At a charge of −1, with two unpaired electrons and 57% of the atoms' spin on two Hf, it has 4 Hf at 2.37 to 2.66 Å, where N had 4 Hf at 2.13 Å, and lies 1.0 Å off the site. At a charge of −2, with one unpaired electron and 78% of the atoms' spin on two Hf, it has 4 Hf at 2.35 to 2.65 Å, where N had 4 Hf at 2.13 Å, and lies 1.1 Å off the site. At a charge of −3, it has 4 Hf at 2.37 to 2.73 Å, where N had 4 Hf at 2.13 Å, and lies 1.2 Å off the site.", "At a charge of 0 the defect can capture a hole from the valence-band top, which frees 2.71 eV. The atoms then move, by 3.0 amu^½ Å in mass-weighted distance, and give 0.63 eV to phonons, so the emission peaks at 2.08 eV. Of that relaxation, 0.18 eV is the correction for the cell's size, mostly for the ions' polarisation beyond it. The motion and its forces are only those within the cell. By the forces that set off that motion, the phonons' mean energy is 42 meV, and so the Huang–Rhys factor is 15. That makes the band 0.39 eV wide at half its height in the cold, and 0.47 eV at 300 K. The two states' parabolas cross 1.7 eV up, which is the classical barrier to capture without light. Any error in HSE06's gap passes into these energies. Stiff modes rule the phonons' mean energy, so the Huang–Rhys factor is a lower bound. In our tests in GaN, this method's emission peaks were 0.15 to 0.9 eV too low.", "That near the conduction-band bottom, and at so high a charge, (−2/−3) may not lie in the gap at all, given the error of the correction for the cell's size.", "N₂ is taken as no richer than at 1000 K and 1 bar, and all else is at 0 K. With the Fermi level less than 0.67 eV above the valence-band top its energy is below zero, so it would form until it had pushed the Fermi level back.", "The level (−2/−3) lies inside r²SCAN's own conduction band, and would leave the gap if it moved with that edge to HSE06's. The charges 0, −1 and −2 are stable by 0.11 eV at most, which is within this method's error, so they may not all be stable. Each charge's spin was chosen at a k-point that splits degenerate levels, and in PBEsol unless another came close there, so a higher one may be the true one. Only the nearest neighbours are listed, so longer bonds may be left out. HSE06 often makes so wide a gap too narrow, by a few tenths of an eV or, in the widest, by over 2 eV, so levels may lie further from one edge or both than is given, and one just inside the true gap may be missed. The edges' error also passes into the formation energies of charged states, and of those with a shallow or localised carrier.", "The remaining notes are on the crystal's structure and ground state.", "The crystal lies 44 meV per atom above another structure of this formula, one built by analogy with a form of Zr₂N₂S, in space group P6_3/mmc."], "on_the_method": {"known_error": "This sort of defect wasn't checked systematically, but donors' levels deeper than 0.1 eV were 0.4 eV from measured ones on average, and anion vacancies' 0.6 eV; formation energies were 0.5 eV off for Schottky and Frenkel pairs, nearly all in halides, and a like calculation of neutral oxygen vacancies was 0.8 eV off."}}, "run_times": {"this_property": ["Our DFT code, r²SCAN single point (5 atoms, 144 k-points): 6 s on 4 vCPUs (AMD EPYC).", "Our DFT code, HSE06 single point with band energies (5 atoms, 144 k-points, bands at 3 k-points): 44 s on 16 vCPUs (AMD EPYC).", "Our DFT code, r²SCAN single point with band energies (5 atoms, 243 k-points, bands at 4 k-points): 6 s on 4 vCPUs (AMD EPYC).", "Our DFT code, r²SCAN DFPT Γ-point phonons, permittivity and Born charges with their ground state (5 atoms, 200 k-points, further k-points of its own for the field's response): 25 s on 16 vCPUs (AMD EPYC).", "pydefect, finite-size charge corrections, 28 runs: 2 to 4 s each on 4 vCPUs (AMD EPYC), summing to 65 s.", "Its runs, timed or not, include those on the perfect crystal, and any on an element, but not those behind its hull of competing phases."]}}